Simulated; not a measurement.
{"material": "amorphous SiO₂/largely crystalline HfO₂ with an oxide layer of 75% Sn and 25% Ca", "family": "dipole layers between amorphous silica and largely crystalline hafnia", "design": {"dopant": "Ca", "codopant": "Sn", "share": 75}, "added_cations_1e14_per_cm2": {"Ca": 1.81, "Sn": 5.44}, "method": "Learned potentials made this structure. NEP89 quenched the two films, and PET-MAD relaxed them, and then, with every mass set to 25 u, melted the middle of the stack at 5000 K, held it at 3200 K for 4.5 ps, cooled it to 1400 K in 9 ps and then to 100 K, and relaxed it. r²SCAN at 500 eV (PAW, Γ point, dipole correction) then relaxed it for up to 12 steps, towards 0.12 eV/Å. Atoms tagged 0 stayed where the potentials put them, and those tagged 2 moved as one body. The undoped stacks' and crystalline oxides' values were calculated beforehand in the DFT code, with the same PAW files. A threshold shift is the vacuum step of a blank, which is the same stack with a layer of HfO₂, less this stack's.", "check_against_measurements": "This method missed its check: for six elements, differences between mean shifts were 0.32 V off, where 0.25 was allowed and predicting no change gives 0.44. That supports a large change's direction, and not its size. The other quantities are unchecked. No measured shift was compared for Ca. No measured shift was compared for Sn.", "limits": "There is no silicon channel, gate metal or fixed charge, and the layer was put at the interface by hand. The potentials have no explicit long-range electrostatics. PET-MAD's energies favour large dipoles more than r²SCAN's do, so it probably exaggerates differences between layers. The slab's free faces can set its gap. The melt's height is fixed by an assumed volume for each oxide, which the added thickness mostly repeats.", "note": "This is one small glass. Its step scatters from glass to glass by 0.6 to 1.2 V, depending on the layer, so only the mean of many is a prediction. A state's shares are as the DFT code divides it among the atoms, and another division would give other shares.", "zero_of_the_shifts": "The blank only adds HfO₂ to HfO₂, which should shift nothing, yet its vacuum step lies 0.26 ± 0.05 V from that of the stack with no layer, for an unknown cause. So the zero of these shifts is unsure by about that much, and those from the blank were mostly more negative than the measured ones. This layer's mean shift is negative from the blank and positive from the stack with no layer, so the calculation doesn't show which way it moves a threshold.", "threshold_shift_of_all_cells_V": {"mean": -0.205, "standard_error": 0.081, "cells": 120, "mean_from_the_stack_with_no_layer": 0.043}, "r2SCAN": {"vacuum_step_hafnia_less_silica_eV": -1.264, "slab_gap_eV": 2.575, "highest_filled_state_shares": {"Si": 0.02, "O": 0.95, "Hf": 0.01, "Ca": 0.0, "Sn": 0.02}, "lowest_empty_state_shares": {"Si": 0.03, "O": 0.59, "Hf": 0.05, "Ca": 0.01, "Sn": 0.32}, "threshold_shift_V": 0.016, "largest_force_left_eV_per_angstrom": 0.105, "dopants": {"Ca": {"effective_coordination_number": 6.01, "oxygen_bond_angstrom": 2.38, "share_of_its_oxygens_on_Si": 0.23, "share_of_its_oxygens_on_Hf": 0.69}, "Sn": {"effective_coordination_number": 4.85, "oxygen_bond_angstrom": 2.016, "share_of_its_oxygens_on_Si": 0.36, "share_of_its_oxygens_on_Hf": 0.6}}, "Si_O_Si_bridges": 42, "oxygens_on_one_Si": 12, "O_O_bonds": 0}, "structure_from_the_learned_potentials": {"cell_angstrom": [10.5, 10.5, 29.0], "elements": "Si O O O O O O Si O Si O O Si O Si Si O O O O O O O Si O Si Si Si O Si O O Si O Si O O O Si Si O O O O O O Si Si O O O O O O Si Si O O O O O Si Si O O O O Si O Si O Si Hf O O Hf O O Hf Hf Hf O O Hf O O Hf O O O O O O Hf Hf O O Hf O O O O O O O O Hf O O Hf O O Hf Hf O O Hf O O O O O O Hf O Hf O O O Hf O O O Hf Hf Hf Hf O O O O O Hf Hf O Ca O Sn O O O O Sn Ca Sn Sn O O O Sn O O O Sn O O", "tags": "1110101010101110100110010101011000111110100101100001110011010011010000012111122211122211212122121112111211122212212212112221211112122121212122221111111111111111111111", "positions_angstrom": [[8.351, 4.886, 11.956], [0.479, 10.442, 10.451], [6.356, 5.048, 17.57], [4.388, 4.452, 6.156], [2.54, 9.34, 11.918], [7.135, 4.186, 6.089], [0.063, 1.853, 12.065], [8.097, 5.47, 6.465], [7.454, 2.855, 12.299], [2.338, 1.19, 5.901], [6.352, 1.679, 9.85], [5.652, 2.505, 7.534], [5.702, 7.497, 9.704], [7.177, 6.806, 9.738], [0.471, 3.229, 12.776], [0.326, 8.301, 8.526], [8.296, 9.068, 11.338], [5.387, 7.601, 8.134], [7.51, 8.94, 7.067], [6.748, 0.452, 11.99], [4.761, 6.611, 13.012], [2.685, 3.723, 7.869], [7.8, 0.941, 7.658], [3.21, 2.969, 11.537], [9.202, 10.196, 5.512], [7.384, 1.671, 11.131], [0.176, 9.542, 5.843], [4.033, 5.893, 11.686], [9.549, 5.746, 5.764], [10.426, 1.445, 10.499], [8.825, 6.502, 11.774], [5.148, 8.707, 5.872], [6.307, 1.23, 8.306], [0.181, 9.492, 7.458], [1.32, 9.141, 10.941], [7.248, 5.143, 13.192], [9.505, 7.985, 9.394], [4.734, 6.406, 10.328], [7.343, 5.298, 9.16], [5.132, 10.328, 6.128], [9.782, 4.358, 12.547], [1.743, 5.409, 5.928], [5.978, 4.854, 8.37], [2.624, 6.628, 11.744], [0.517, 6.892, 7.736], [3.206, 2.323, 9.992], [5.331, 5.403, 16.321], [0.481, 6.482, 6.162], [0.49, 7.967, 5.376], [2.345, 2.781, 5.443], [3.814, 0.568, 5.583], [5.788, 8.864, 10.574], [1.617, 8.471, 9.485], [6.522, 8.697, 13.195], [2.765, 4.144, 6.298], [6.256, 7.944, 6.804], [7.855, 4.462, 10.457], [3.991, 9.355, 14.274], [8.501, 5.274, 8.04], [3.604, 1.836, 12.632], [6.557, 0.323, 5.466], [7.849, 10.387, 6.396], [6.782, 9.36, 11.78], [0.198, 8.161, 11.704], [1.267, 0.123, 5.271], [4.217, 4.261, 11.64], [5.297, 0.058, 7.754], [2.272, 2.344, 8.614], [1.971, 1.234, 7.484], [5.749, 4.013, 6.98], [7.004, 6.656, 6.185], [9.263, 7.862, 10.972], [10.002, 2.144, 23.294], [2.124, 3.835, 16.446], [6.873, 3.903, 19.98], [0.072, 5.594, 19.636], [7.321, 0.358, 20.102], [3.604, 3.893, 23.72], [2.162, 7.391, 22.198], [4.752, 5.641, 23.286], [2.886, 7.914, 13.346], [10.107, 0.35, 19.35], [2.32, 9.432, 18.07], [10.0, 5.643, 23.302], [6.002, 5.642, 21.702], [6.044, 0.391, 23.668], [2.954, 3.991, 18.401], [1.772, 3.85, 20.046], [8.852, 7.394, 23.729], [0.654, 3.039, 14.346], [8.856, 0.4, 23.728], [10.005, 2.607, 17.426], [8.853, 3.892, 23.724], [4.751, 9.139, 23.292], [0.633, 9.084, 19.525], [0.752, 9.136, 21.717], [1.854, 2.092, 18.136], [8.338, 3.764, 17.543], [1.57, 5.713, 18.23], [0.795, 3.895, 23.667], [7.21, 7.283, 20.119], [5.32, 4.334, 15.123], [10.424, 8.691, 17.413], [3.28, 9.14, 21.904], [10.009, 7.486, 19.766], [2.573, 7.613, 16.512], [3.223, 7.203, 18.43], [8.531, 2.144, 21.905], [0.796, 0.393, 23.667], [7.417, 7.393, 22.195], [8.078, 3.607, 15.607], [3.604, 7.391, 23.719], [10.003, 9.143, 23.304], [6.027, 5.728, 19.558], [8.53, 9.145, 21.918], [3.276, 5.642, 21.903], [0.369, 2.199, 19.591], [0.758, 2.142, 21.711], [4.068, 5.414, 19.43], [5.104, 0.079, 18.947], [0.75, 5.646, 21.715], [3.282, 2.14, 21.91], [6.045, 3.898, 23.667], [6.173, 1.96, 19.536], [3.604, 0.389, 23.723], [6.522, 9.062, 19.375], [2.817, 0.866, 15.892], [2.125, 0.442, 20.119], [8.276, 7.307, 15.035], [7.418, 0.394, 22.2], [2.145, 7.637, 20.041], [8.529, 5.644, 21.914], [6.044, 7.388, 23.663], [8.978, 7.331, 16.934], [7.415, 3.895, 22.195], [3.256, 0.655, 18.534], [4.751, 2.142, 23.299], [2.073, 6.111, 14.104], [6.005, 2.148, 21.716], [10.431, 6.286, 15.949], [0.794, 7.394, 23.676], [6.005, 9.138, 21.71], [2.166, 3.891, 22.194], [2.167, 0.39, 22.196], [8.968, 5.679, 18.12], [10.313, 6.821, 13.745], [5.094, 7.702, 18.77], [1.83, 5.775, 15.984], [5.837, 1.551, 14.667], [0.178, 0.402, 16.011], [1.794, 3.667, 11.953], [8.802, 1.504, 10.357], [6.548, 6.953, 14.027], [8.865, 0.344, 17.443], [1.45, 9.328, 16.123], [4.096, 0.779, 14.23], [3.832, 5.482, 16.994], [7.708, 8.85, 17.804], [9.641, 3.771, 19.688], [6.73, 3.259, 14.211], [4.345, 2.544, 18.763], [1.191, 8.635, 14.315], [5.642, 6.876, 15.76], [1.047, 2.179, 16.08], [7.329, 2.085, 17.964], [0.75, 2.322, 9.39]]}, "structure_after_r2SCAN": {"cell_angstrom": [10.5, 10.5, 29.0], "elements": "Si O O O O O O Si O Si O O Si O Si Si O O O O O O O Si O Si Si Si O Si O O Si O Si O O O Si Si O O O O O O Si Si O O O O O O Si Si O O O O O Si Si O O O O Si O Si O Si Hf O O Hf O O Hf Hf Hf O O Hf O O Hf O O O O O O Hf Hf O O Hf O O O O O O O O Hf O O Hf O O Hf Hf O O Hf O O O O O O Hf O Hf O O O Hf O O O Hf Hf Hf Hf O O O O O Hf Hf O Ca O Sn O O O O Sn Ca Sn Sn O O O Sn O O O Sn O O", "tags": "1110101010101110100110010101011000111110100101100001110011010011010000012111122211122211212122121112111211122212212212112221211112122121212122221111111111111111111111", "positions_angstrom": [[8.35, 4.815, 11.906], [0.519, 10.401, 10.442], [6.323, 4.781, 17.409], [4.388, 4.452, 6.156], [2.566, 9.256, 11.897], [7.135, 4.186, 6.089], [0.041, 1.788, 12.038], [8.097, 5.47, 6.465], [7.513, 2.787, 12.251], [2.338, 1.19, 5.901], [6.357, 1.667, 9.848], [5.652, 2.505, 7.534], [5.726, 7.468, 9.692], [7.216, 6.809, 9.706], [0.469, 3.167, 12.723], [0.326, 8.301, 8.526], [8.3, 8.984, 11.408], [5.387, 7.601, 8.134], [7.51, 8.94, 7.067], [6.775, 0.404, 11.962], [4.763, 6.498, 12.978], [2.685, 3.723, 7.869], [7.8, 0.941, 7.658], [3.238, 2.878, 11.52], [9.202, 10.196, 5.512], [7.417, 1.606, 11.091], [0.176, 9.542, 5.843], [4.068, 5.79, 11.633], [9.549, 5.746, 5.764], [10.439, 1.392, 10.468], [8.82, 6.433, 11.712], [5.148, 8.707, 5.872], [6.307, 1.23, 8.306], [0.181, 9.492, 7.458], [1.344, 9.086, 10.92], [7.263, 5.062, 13.139], [9.488, 8.026, 9.374], [4.839, 6.317, 10.323], [7.342, 5.289, 9.148], [5.132, 10.328, 6.128], [9.807, 4.31, 12.445], [1.743, 5.409, 5.928], [5.978, 4.854, 8.37], [2.671, 6.551, 11.623], [0.517, 6.892, 7.736], [3.219, 2.262, 9.969], [5.325, 5.197, 16.169], [0.481, 6.482, 6.162], [0.49, 7.967, 5.376], [2.345, 2.781, 5.443], [3.814, 0.568, 5.583], [5.799, 8.83, 10.563], [1.637, 8.443, 9.456], [6.432, 8.66, 13.189], [2.765, 4.144, 6.298], [6.256, 7.944, 6.804], [7.824, 4.411, 10.419], [3.942, 9.203, 14.278], [8.501, 5.274, 8.04], [3.635, 1.731, 12.603], [6.557, 0.323, 5.466], [7.849, 10.387, 6.396], [6.78, 9.312, 11.782], [0.217, 8.085, 11.644], [1.267, 0.123, 5.271], [4.249, 4.164, 11.608], [5.297, 0.058, 7.754], [2.272, 2.344, 8.614], [1.971, 1.234, 7.484], [5.749, 4.013, 6.98], [7.004, 6.656, 6.185], [9.262, 7.811, 10.944], [9.998, 1.928, 23.075], [2.177, 3.625, 16.263], [6.897, 3.686, 19.747], [0.069, 5.398, 19.438], [7.303, 0.138, 19.895], [3.6, 3.677, 23.502], [2.157, 7.176, 21.98], [4.748, 5.425, 23.068], [2.874, 7.766, 13.276], [10.103, 0.144, 19.148], [2.338, 9.193, 17.877], [9.996, 5.427, 23.083], [5.998, 5.426, 21.483], [6.04, 0.175, 23.449], [2.964, 3.791, 18.22], [1.762, 3.65, 19.847], [8.848, 7.178, 23.51], [0.572, 2.986, 14.298], [8.851, 0.184, 23.51], [9.985, 2.4, 17.261], [8.849, 3.676, 23.505], [4.747, 8.923, 23.073], [0.651, 8.894, 19.324], [0.747, 8.921, 21.498], [1.828, 1.909, 17.956], [8.315, 3.564, 17.462], [1.555, 5.506, 18.024], [0.791, 3.679, 23.448], [7.204, 7.076, 19.905], [5.272, 4.148, 14.955], [10.423, 8.531, 17.22], [3.275, 8.924, 21.686], [10.017, 7.296, 19.539], [2.568, 7.398, 16.283], [3.222, 7.006, 18.212], [8.527, 1.929, 21.686], [0.791, 0.177, 23.448], [7.413, 7.178, 21.976], [8.076, 3.463, 15.508], [3.6, 7.175, 23.5], [9.998, 8.927, 23.085], [6.009, 5.525, 19.366], [8.526, 8.93, 21.699], [3.272, 5.426, 21.684], [0.362, 1.988, 19.396], [0.754, 1.926, 21.492], [4.056, 5.216, 19.241], [5.093, -0.126, 18.722], [0.746, 5.43, 21.496], [3.278, 1.924, 21.691], [6.041, 3.682, 23.448], [6.151, 1.73, 19.322], [3.6, 0.174, 23.504], [6.509, 8.852, 19.163], [2.879, 0.73, 15.844], [2.144, 0.229, 19.886], [8.309, 7.239, 14.885], [7.414, 0.179, 21.982], [2.147, 7.413, 19.835], [8.525, 5.429, 21.695], [6.04, 7.172, 23.444], [8.991, 7.153, 16.787], [7.411, 3.679, 21.976], [3.262, 0.464, 18.262], [4.746, 1.926, 23.08], [2.034, 5.925, 13.93], [6.0, 1.932, 21.498], [10.417, 6.083, 15.804], [0.79, 7.178, 23.458], [6.001, 8.922, 21.491], [2.162, 3.675, 21.975], [2.163, 0.175, 21.977], [8.928, 5.499, 17.966], [10.298, 6.674, 13.627], [5.094, 7.482, 18.558], [1.81, 5.544, 15.804], [5.871, 1.383, 14.583], [0.226, 0.225, 15.802], [1.823, 3.562, 11.94], [8.818, 1.419, 10.301], [6.569, 6.872, 13.933], [8.867, 0.144, 17.212], [1.46, 9.135, 15.96], [4.126, 0.619, 14.168], [3.824, 5.307, 16.815], [7.712, 8.662, 17.616], [9.632, 3.572, 19.485], [6.735, 3.109, 14.131], [4.33, 2.33, 18.559], [1.15, 8.464, 14.169], [5.724, 6.673, 15.678], [1.041, 2.01, 15.946], [7.322, 1.844, 17.77], [0.755, 2.308, 9.39]]}, "run_times": ["melt and quench of 2 cells with the learned potential PET-MAD, 64 runs (166 atoms): 2,030 to 5,473 s each on 4 vCPUs (AMD EPYC, Intel Xeon).", "r²SCAN relaxation, 126 runs (166 atoms): 122 to 878 s each on 16 vCPUs (AMD EPYC, Intel Xeon).", "HSE06 single point, 4 runs (166 atoms): 543 to 712 s each on 16 vCPUs (AMD EPYC, Intel Xeon)."]}